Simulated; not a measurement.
{"formula": "SrLa3Ni2O8", "space_group": "Amm2", "property": "lattice thermal conductivity", "of": {"temperature_K": 300}, "method": {"name": "harmonic phonons by finite displacements in r²SCAN+U", "program": "Our DFT code for the forces and phonopy 4.13 for the interpolation, with our own scripts for the force constants and sums", "known_error": "In our tests of r²SCAN, 11 of 136 crystals with a measured structure had an imaginary mode, and in 7 crystals whose lowest mode was at 20i to 73i cm⁻¹, VASP's lay within 9 cm⁻¹ of it."}, "notes": ["The remaining notes are on the crystal's structure and ground state.", "In our tests on oxides of divalent Mn or Ni, the gap in r²SCAN with a U was mostly too narrow, by up to 1.8 eV.", "r²SCAN+U can choose the wrong magnetic order, or give one to a crystal that really has none."], "caution": "The crystal's structure or ground state is in some doubt; see the notes after the results.", "values": {"conductivity_W_per_m_K": null}, "structure": {"cell": {"a": 5.407, "b": 5.395, "c": 12.693}, "sites": [["Sr", "2a", 0, 0, 0], ["La", "2a", 0, 0, 0.2788], ["La", "2b", 0.5, 0, 0.5038], ["La", "2b", 0.5, 0, 0.7817], ["Ni", "2a", 0, 0, 0.6381], ["Ni", "2b", 0.5, 0, 0.1363], ["O", "2a", 0, 0, 0.4677], ["O", "2a", 0, 0, 0.8055], ["O", "2b", 0.5, 0, 0.3199], ["O", "2b", 0.5, 0, 0.9667], ["O", "8f", 0.2581, 0.2473, 0.1441]], "relaxed_in": "r²SCAN+U (U = 2.4 eV on Ni)", "starting_structure": "a calculated one from the Alexandria database"}, "ground_state": {"method": "r²SCAN+U", "program": "our DFT code", "energy_above_hull_meV_per_atom": 0, "magnetic_order": "ferromagnetic", "kind_of_order_is_decided_in_this_method": false}, "notes_on_the_results": {"notes": ["No conductivity was calculated, since the Boltzmann equation needs every phonon to be real.", "There are imaginary modes at 2 of the 6 wavevectors that were calculated. The lowest calculated mode is 24i cm⁻¹ at Γ. It has 66% of its kinetic energy on O and 33% on La, and moves the atoms mostly along a. O moves furthest. So the crystal would probably distort at 0 K, unless zero-point motion prevents it. Heat can make such a structure stable, which harmonic phonons can't show.", "The remaining notes are on the crystal's structure and ground state.", "The magnetic order is undecided, since the lowest states are too close to rank with confidence."]}, "run_times": {"this_property": ["Our DFT code, r²SCAN+U single point, 113 runs (spin-polarised): from 27 s (14 atoms, 288 k-points) to 3.1 min (28 atoms, 144 k-points) on 16 vCPUs, summing to 2.9 h.", "Our DFT code, PBEsol+U single point, 6 runs (14 atoms, spin-polarised): from 9 s (36 k-points, light settings) to 40 s (288 k-points) on 4 vCPUs (AMD EPYC), summing to 1.9 min.", "Our DFT code, PBEsol+U search for the lowest filling of the orbitals, 2 runs (14 atoms, 3×3×3 k-mesh, spin-polarised, light settings): 9 to 42 s each on 4 vCPUs (AMD EPYC).", "Our DFT code, PBEsol+U relaxation (14 atoms, 120 k-points, spin-polarised, 6 steps): 19 s on 16 vCPUs (AMD EPYC).", "Our DFT code, PBEsol+U single point with band energies, 2 runs (14 atoms, 200 k-points, spin-polarised): 16 s (bands at 42 k-points) and 24 s (bands at 134 k-points) on 16 vCPUs (AMD EPYC).", "Our DFT code, PBEsol+U DFPT permittivity and Born charges with their ground state (14 atoms, 200 k-points, 720-point k-mesh for the density and further k-points of its own for the field's response, spin-polarised): 3.0 min on 32 vCPUs (AMD EPYC).", "phonopy, phonon spectrum and thermal properties from given force constants (14 atoms): 5 s on 4 vCPUs (AMD EPYC).", "phonopy, phonon density of states from given force constants (14 atoms): 3 s on 4 vCPUs (AMD EPYC).", "Together these used 49 vCPU-hours."]}}